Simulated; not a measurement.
{"formula": "LiAcNH", "space_group": "P4/nmm", "property": "spin–orbit splittings at the band edges", "method": {"name": "r²SCAN with spin–orbit coupling", "program": "dft", "known_error": "In our tests on 11 semiconductors with no atom heavier than tellurium, r²SCAN's split-off energies were typically 5% under the measured ones (in Carrier and Wei, arXiv:cond-mat/0403409), while its gaps are usually too narrow, and its spin splittings have had only one test against measurement (Sakano et al., arXiv:1205.3005)."}, "notes": ["The bands, and so the gap, were made self-consistent with spin–orbit coupling, with no atom moved.", "The crystal has an inversion, which with time reversal keeps every level twofold, so no band's spins are split.", "The remaining notes are on the crystal's structure and ground state.", "With spin–orbit coupling a gap in r²SCAN is usually too narrow, so it needn't be nearer the real one than the gap without."], "values": {"r²SCAN_gap_without_the_coupling_eV": 0.84, "r²SCAN_gap_with_the_coupling_eV": 0.7, "valence_top_at": "M", "conduction_bottom_at": "Z", "valence_spin_splitting_meV": 0, "valence_spin_splitting_coefficient_α_eV_Å": 0, "conduction_spin_splitting_meV": 0, "conduction_spin_splitting_coefficient_α_eV_Å": 0}, "structure": {"origin_choice": 2, "cell": {"a": 3.859, "c": 7.743}, "sites": [["Li", "2c", 0.25, 0.25, 0.0931], ["Ac", "2c", 0.25, 0.25, 0.6743], ["N", "2c", 0.25, 0.25, 0.3552], ["H", "2a", 0.75, 0.25, 0]], "relaxed_in": "r²SCAN", "starting_structure": "a calculated one from the Alexandria database"}, "ground_state": {"method": "r²SCAN", "program": "dft", "energy_above_hull_meV_per_atom": 0, "magnetic_order": "none"}, "notes_on_the_results": {"notes": ["Without the coupling, neither edge is a threefold level that lies clear of the other bands, so no split-off energy is given.", "The remaining notes are on the crystal's structure and ground state.", "At its size, the gap in r²SCAN is typically 20 to 40% too narrow, by our tests, and can be under half the real one."]}, "run_times": {"this_property": ["r²SCAN+SOC single point with band energies (8 atoms, 128 k-points, with a search for the band edges over many further k-points): 18 s on 16 vCPUs (AMD EPYC)."]}}